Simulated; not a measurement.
{"step": "MoOCl2* → MoCl2* + O*", "face": "hexagonal MoSi₂(10-11)", "about": "Part of a network of reactions for the thermal atomic layer deposition of MoSi2 on itself. The slab was cut from the crystal at rev-vdW-DF2's lattice (a = 4.612, c = 6.600 Å), and is 6.8 Å thick, with its lowest 45% of atoms held and Si outermost. In rev-vdW-DF2 it had the lowest surface energy, by only 0.7%, of 24 endings of 6 low-index faces that aren't polar, each in its smallest cell, at chemical potentials midway between those of the film's equilibria with its two neighbouring solids. In rev-vdW-DF2's tests of this slab with Cl, CO and an adatom, a finer k-mesh than the energies' moved an energy of adsorption by up to 0.02 eV (1.5%), a wider cell (where the site was the same) by 0.02 eV (1.3%), and more held layers by 0.03 eV (2.0%), where the percentages are of those energies' mean size. The solid MoSi2 of a cycle's reactions is the usual form, against which this one's static energy is +0.028 eV an atom in rev-vdW-DF2. The film is taken to be this form of the crystal, though it may grow in another, or be amorphous.", "method": "Plane-wave PAW DFT in our DFT code. rev-vdW-DF2 made the structures and vibrations, from starts that learned potentials proposed, and r²SCAN+rVV10, optB88-vdW and RPBE are single points on those structures. optB88-vdW is close kin to rev-vdW-DF2, so their agreement shows little, and RPBE has no dispersion, so it binds large fragments too weakly. A star marks what is adsorbed. Each fragment is alone in its cell on a clean face, where a film that grows is crowded and rough. Energies are electronic, with no zero-point energy unless they say so. The slab is Mo18Si42, with its lowest 27 atoms held, in a cell of 1.07 nm² by 22.5 Å, with a dipole correction. Its k-mesh is 2×2 shifted for structures and 3×3 for energies, which are extrapolated from a Gaussian smearing of 0.2 eV. Each energy had a search for lower electronic states. rev-vdW-DF2's also tested for a magnet, and the other methods have spin only where it found one. Wavenumbers are with the slab held still, so by the reduced mass the stretch of a bond to one of its atoms is too low, by up to about half where that atom is much the lighter. Reactants and products are each at their lowest found, and apart, from runs that aren't among those timed here. Atoms count as bonded within 1.22 times the sum of their covalent radii plus 0.1 Å, and hollows of different stacking aren't told apart.", "search": "The learned potential PET-MAD began 18 scans and 40 guesses with the bonds half made, and refined the lowest, which it also tried at 24 other places. Another learned potential climbed from 32 copies of the lowest tops. DFT tried 1 of the lowest paths, and a lower one may exist. Moves between sites and conformers are taken to be faster than the step. One calculator jumped between all these structures, which is the likely cause of any warning on its trajectory's energy.", "known_errors": ["Against 15 barriers of small molecules on Ru, Rh, Ir and NiAl, derived from measurements (three are those of functionals that match molecular beams, one of them RPBE), the mean absolute error was 0.41 eV (46% of the mean size) in rev-vdW-DF2, 0.50 (55%) in r²SCAN+rVV10, 0.35 (39%) in optB88-vdW and 0.16 (18%) in RPBE. On average rev-vdW-DF2 put the 7 from the gas 0.56 eV (77%) too low, the 5 splittings on the surface 0.29 eV (31%) too low and the 3 recombinations 0.28 eV (22%) too high. In rev-vdW-DF2, 29 differences between them of over 0.2 eV (0.87 on average) were 58% off, and 86% had the right sign. So rev-vdW-DF2 missed our pass mark (0.2 eV and 25%, with differences under 50% off and 85% right in sign). RPBE met it. Trends between faces are barely tested. No measured case had a halogen, a precursor or a large ligand, or was on Mo or a silicide.", "In all 26 whole reactions that were checked against tabulated enthalpies (of metal halides, carbonyls and RuO₄), all four methods put the way from the gaseous precursor to the film too far uphill, by a mean 1.6 to 1.9 eV a molecule (47% to 57% of the mean size). Their spread doesn't show this error, and how it's shared among the steps is unknown.", "A random 162 steps were searched again on PET-MAD alone, about three times as hard and from another seed. In rev-vdW-DF2 its top was over 0.1 eV lower (about 14% of a typical barrier) in 24, and that much higher in 11. Only 10 of the lower ones were converged saddles that lead to the products, and those were at most 0.5 eV lower.", "As a test of the program alone, VASP made r²SCAN+rVV10 single points on the same structures for 1099 steps of smaller fragments without spin. Its barriers differed from our DFT code's by a mean 0.004 eV (0.6% of their mean size), and by at most 0.03."], "outcome": "The top is a saddle that was converged on DFT's forces, with a negative curvature along its mode. DFT relaxations from its two sides gave the structures before and after it. Those could stop at 0.05 eV/Å, so either may be a shelf and no true minimum.", "top_above_the_reactants_eV": {"rev-vdW-DF2": 1.19, "r²SCAN+rVV10": 0.97, "optB88-vdW": 1.24, "RPBE": 0.94, "range": "0.30 eV, 28% of their mean size (0.27 eV without RPBE)"}, "reaction_energy_eV": {"rev-vdW-DF2": 0.27, "r²SCAN+rVV10": 0.01, "optB88-vdW": 0.33, "RPBE": -0.04, "range": "0.37 eV, 228% of their mean size (0.32 eV without RPBE)", "signs": "differ, but only by RPBE's"}, "rates": {"about": "By transition-state theory, at kT/h over the highest in free energy of the top and the two sides, with no tunnelling, diffusion or count of equivalent paths. Where two fragments meet, a constant is per site, and is to be multiplied by both coverages. The adsorbate's atoms vibrate harmonically on a rigid slab, with imaginary modes and those under 50 cm⁻¹ raised to that, which understates the entropy of what is loosely bound.", "°C": [200, 300, 400], "forward": {"rev-vdW-DF2_zero_point_change_to_the_top_eV": -0.02, "rev-vdW-DF2_prefactor_over_the_top_at_300_°C_per_s": "9.2e+12", "log10_rate_constant_per_s": {"rev-vdW-DF2": [0.5, 2.7, 4.3], "r²SCAN+rVV10": [2.8, 4.6, 5.9], "optB88-vdW": [0.0, 2.3, 3.9], "RPBE": [3.2, 4.9, 6.1], "range": [3.2, 2.6, 2.2], "range_without_RPBE": [2.8, 2.3, 2.0]}}, "backward": {"rev-vdW-DF2_zero_point_change_to_the_top_eV": -0.02, "rev-vdW-DF2_prefactor_over_the_top_at_300_°C_per_s": "4.1e+12", "log10_rate_constant_per_s": {"rev-vdW-DF2": [3.0, 4.7, 5.9], "r²SCAN+rVV10": [2.5, 4.3, 5.6], "optB88-vdW": [3.1, 4.8, 6.0], "RPBE": [2.5, 4.3, 5.5], "range": [0.6, 0.5, 0.5], "range_without_RPBE": [0.6, 0.5, 0.4]}}}, "in_rev-vdW-DF2": {"apart": {"MoOCl2*": "Mo to 2 Mo and 3 Si; Cl to 1 Si; O to 1 Mo and 1 Si", "MoCl2*": "Mo to 2 Mo and 3 Si; Cl to 1 Si", "O*": "O to 2 Si"}, "along_the_path": {"before": {"eV_against_the_top_on_the_structures_mesh": -0.4, "parting_Mo1–O4_Å": 2.19, "bonded": "Mo to 1 Mo and 4 Si; Cl to 1 Si; O to 1 Mo and 2 Si"}, "top": {"eV_against_the_top_on_the_structures_mesh": 0.0, "parting_Mo1–O4_Å": 2.75, "bonded": "Mo to 1 Mo and 4 Si; Cl to 1 Si; O to 2 Si"}, "after": {"eV_against_the_top_on_the_structures_mesh": -0.55, "parting_Mo1–O4_Å": 3.45, "bonded": "Mo to 1 Mo and 4 Si; Cl to 1 Si; O to 2 Si"}}, "at_the_top": {"bonds_to_the_slab_Å": {"Mo1–Si(s)": [2.44, 2.48, 2.57, 2.57], "Mo1–Mo(s)": [2.95], "Cl3–Si(s)": [2.19], "O4–Si(s)": [1.73, 1.73]}, "own_bonds_Å": {"Mo1–Cl2": 2.29, "Mo1–Cl3": 2.54}, "bader_charge_e": -1.98, "bader_charges_e": {"Mo1": 0.71, "Cl2": -0.51, "Cl3": -0.63, "O4": -1.55}, "work_function_eV": {"clean": 5.07, "with_it": 5.32}, "d_band_centre_of_the_bonded_atoms_when_clean_eV": -0.28, "largest_move_of_a_slab_atom_Å": 0.45, "wavenumbers_cm-1": "122i 40 66 93 134 160 190 211 285 375 386 549", "structure_Å": "Mo1 0.00 0.00 1.00; Cl2 -0.04 0.72 3.17; Cl3 -0.46 -2.31 1.93; O4 1.55 2.24 0.60; Mo(s) 0.21 1.23 -1.67; Si(s) 1.16 -1.17 -0.98; Si(s) -1.99 0.14 -0.41; Si(s) -0.94 -2.07 -0.20; Si(s) 2.25 0.70 0.22; Si(s) 1.23 3.51 -0.52"}}, "run_times": ["a search for a fragment's poses with the learned potential PET-MAD (64 atoms): 404 s on 16 vCPUs (Intel Xeon).", "a search for a step's saddles with the learned potential PET-MAD (64 atoms): 895 s on 16 vCPUs (AMD EPYC).", "rev-vdW-DF2 search for a saddle and its ends in our DFT code, with the learned potential PET-MAD choosing the steps (64 atoms): 320 s on 16 vCPUs (AMD EPYC).", "rev-vdW-DF2 relaxation of a slab in our DFT code (60 atoms): 35 s on 16 vCPUs (Intel Xeon).", "rev-vdW-DF2 single point on a slab in our DFT code, with a search for lower electronic states, 3 runs (60 to 64 atoms): 17 to 202 s each on 16 vCPUs (AMD EPYC).", "r²SCAN+rVV10 single point on a slab in our DFT code, with a search for lower electronic states, 2 runs (60 to 64 atoms): 61 to 78 s each on 16 vCPUs (AMD EPYC).", "optB88-vdW single point on a slab in our DFT code, with a search for lower electronic states, 2 runs (60 to 64 atoms): 40 to 101 s each on 16 vCPUs (AMD EPYC, Intel Xeon).", "RPBE single point on a slab in our DFT code, with a search for lower electronic states, 2 runs (60 to 64 atoms): 30 to 34 s each on 16 vCPUs (Intel Xeon).", "searches for saddles and their ends with a learned potential, and not DFT (64 atoms): 46 s on one shared H100.", "rev-vdW-DF2 force constants of an adsorbate by finite differences in our DFT code (64 atoms): 180 s on 16 vCPUs (AMD EPYC)."]}